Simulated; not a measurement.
{"molecule": "Hf(NCO)3", "what": "How tris(isocyanato)hafnium ionises, takes up an electron and breaks into ions, in the gas", "formula": "C3HfN3O3", "ligands": {"NCO": "isocyanato"}, "about": "Each species is calculated as one molecule in vacuum, in its lowest form found. Molecules are chosen to fill series, and some have never been made.", "series": ["The ions of M(NCO)3, in the gas", "The ions of HfX3, in the gas", "The ions of Hf(NCO)ₙ, in the gas", "Ions by the loss of NCO from M(NCO)3, in the gas", "Ions by the loss of X from HfX3, in the gas", "Ions by the loss of NCO from Hf(NCO)ₙ, in the gas"], "method": {"program": "PySCF 2.15.1, with density fitting. Our own code converges most of its orbitals, by direct minimisation, moves the atoms, and does some of its sums in a faster order.", "structures": "Relaxed in ωB97X-D3(BJ) and def2-TZVP (def2-SVP on C and H past 12 atoms), with core potentials beyond Kr, and with diffuse s and p functions for an anion. Differences of its forces gave the harmonic vibrations. Hirshfeld's charges and spins rest on spherical, spin-restricted Hartree–Fock atoms in their ground configurations, with fractional fillings.", "search": "A neutral's shapes, conformers and spins were searched with the learned potential OrbMol-v2, and then with DFT. Each ion was relaxed in its likely spins, first in def2-SVP, from the neutral's structure, from forms that the potential proposed and, with up to 8 atoms, from stretched and bent ones. It's the lowest form that any start reached, even if its bonds changed. Other isomers weren't searched for, and may lie lower.", "energies": "Differences of single points on those structures, with all electrons and scalar relativity (X2C), in x2c-TZVPPall with diffuse s, p and d functions (on H, x2c-TZVPall with a diffuse s). Each electronic state is the lowest found in ωB97X-D3(BJ), and the other methods start from it. Open shells are unrestricted, and so is a singlet where that was found to lower it. The main method is ωB97M-V, whose VV10 term is added after convergence, and B2GP-PLYP is a double hybrid. Each species has the spin that is lowest in ωB97M-V, unless all three other functionals put another lower. PBE0, and r²SCAN more so, tend to spread a hole or an extra electron too widely, which makes such ions too stable. An anion counts only if it holds its electron, in ωB97M-V and at its own structure, since the energy of one that doesn't depends on the basis.", "shared_terms": "Every method's value includes the same spin–orbit shift, from two-component X2C with Boettger's screening, in a split-valence basis, with 30% exact and 70% non-collinear Slater exchange, whose spin part is scaled where a transition metal's spin would otherwise change. In tests that scaling itself lowered a state by up to 0.14 eV (2% of an ionisation energy), and which states had it isn't recorded. The shift can also miss much of a degenerate level's lowering, which matters most in small radicals of heavy metals. Adiabatic values and thresholds are for 0 K, with the same unscaled zero-point energies. Vertical ones have none. An affinity is positive where the anion lies below the neutral.", "neutrals_whose_search_was_refined_in_PBE0-D3(BJ)_in_dft": ["Hf(NCO)3", "NCO"]}, "checks_against_measurements": ["On 24 measured vertical ionisation energies of transition metals' compounds (d⁰ and d¹⁰ halides and oxides, metallocenes and two carbonyls), ωB97M-V is off by a mean of 0.22 eV (2.3%), which passes the limit of 5% that was set beforehand, as do its trends. It had no case like this one, so this counts as unchecked.", "On 23 measured adiabatic ionisation energies of transition metals' compounds (small oxides, carbonyls, Cp compounds and three monofluorides), ωB97M-V is off by a mean of 0.22 eV (2.9%), which passes the limit of 5% that was set beforehand, as do its trends. It had no case like this one, so this counts as unchecked.", "On 36 measured adiabatic electron affinities of transition metals' compounds (mostly oxides and carbonyls, with only two halides), ωB97M-V is off by a mean of 0.20 eV (9.8%), which passes the limit of 12% that was set beforehand, as do its trends. It had no case like this one, so this counts as unchecked.", "On 14 measured vertical detachment energies (two thirds of them of metal halides' closed-shell anions), ωB97M-V is off by a mean of 0.13 eV (2.7%), but that is too few to judge. It gave no value for 1 more. Its mean signed error is -2.0%, and its largest is 0.22 eV. Its differences between related molecules are 17% off, and 5 of the 5 that are clearly not zero have the right sign. The other methods' mean errors are PBE0-D3(BJ) 11.1% on 14, r²SCAN-D4 15.0% on 14, B2GP-PLYP-D3(BJ) 5.4% on 14, CCSD(T) 1.2% on 14.", "On 16 measured thresholds of dissociative ionisation (of halomethanes, three hydrides and three carbonyls), ωB97M-V is off by a mean of 0.25 eV (2.1%), which passes the limit of 3% that was set beforehand, as do its trends. It had no case like this one, so this counts as unchecked.", "Vertical affinities and the other thresholds have no check of their own."], "check_of_the_search": "120 of these molecules, of up to 25 atoms, were drawn at random and calculated again from other starts, with twice the search. Of 63 main-group ones, 59 kept their ionisation energies and adiabatic affinity within 0.05 eV (about 0.5% of an ionisation energy), and in 1 a value changed by over 0.2 eV or only one search found the ion. Of 57 with a transition metal, 54 kept their ionisation energies and adiabatic affinity within 0.05 eV (about 0.5% of an ionisation energy), and in none a value changed by over 0.2 eV or only one search found the ion.", "check_in_a_second_code": "Psi4 1.11 repeated ωB97M-V's single points for 56 small molecules drawn at random, from its own first guess and with no search for the electronic state. Of 99 adiabatic ionisation energies and affinities, 88 agree within 0.02 eV (about 0.2% of an ionisation energy, or 1% of an affinity), and 9 differ by over 0.1 eV. In 8 of those Psi4's total energies are the higher, as they would be if it stopped in a higher state. The median difference is 0.3 meV. ", "ionisation": {"vertical_ionisation_energy": {"eV": {"ωB97M-V": 7.62, "PBE0-D3(BJ)": 7.64, "r²SCAN-D4": 7.65, "B2GP-PLYP-D3(BJ)": 7.57}, "agreement": "They agree on its sign, and span 0.08 eV (1% of ωB97M-V's).", "of_which_eV": {"spin–orbit": 0.01}}, "adiabatic_ionisation_energy": {"eV": {"ωB97M-V": 7.18, "PBE0-D3(BJ)": 7.16, "r²SCAN-D4": 7.18, "B2GP-PLYP-D3(BJ)": 7.17}, "agreement": "They agree on its sign, and span 0.02 eV (0% of ωB97M-V's).", "of_which_eV": {"zero-point": 0.03, "spin–orbit": -0.04}}, "the_ion's_relaxation_from_the_neutral's_structure_in_ωB97M-V_eV": -0.41, "the_orbital_that_is_emptied_in_ωB97M-V": {"percent_on": {"Hf 5d": 59, "Hf 6s": 34, "beyond the free atoms' filled and partly filled shells": 7}, "rms_radius_Å": 1.6, "without_that_electron_it_is_a": "singlet"}}, "attachment": {"vertical_electron_affinity": {"eV": {"ωB97M-V": 1.36, "PBE0-D3(BJ)": 1.26, "r²SCAN-D4": 1.16, "B2GP-PLYP-D3(BJ)": 1.4}, "agreement": "They agree on its sign, and span 0.24 eV (18% of ωB97M-V's).", "of_which_eV": {"spin–orbit": 0.02}}, "adiabatic_electron_affinity": {"eV": {"ωB97M-V": 1.44, "PBE0-D3(BJ)": 1.3, "r²SCAN-D4": 1.2, "B2GP-PLYP-D3(BJ)": 1.45}, "agreement": "They agree on its sign, and span 0.25 eV (17% of ωB97M-V's).", "of_which_eV": {"zero-point": 0.03, "spin–orbit": 0.01}}, "anion's_vertical_detachment_energy": {"eV": {"ωB97M-V": 1.63, "PBE0-D3(BJ)": 1.51, "r²SCAN-D4": 1.4, "B2GP-PLYP-D3(BJ)": 1.63}, "agreement": "They agree on its sign, and span 0.23 eV (14% of ωB97M-V's).", "of_which_eV": {"spin–orbit": 0.02}}, "the_ion's_relaxation_from_the_neutral's_structure_in_ωB97M-V_eV": -0.06, "the_extra_electron's_orbital_in_the_relaxed_anion_in_ωB97M-V": {"percent_on": {"Hf 5d": 50, "Hf 6s": 44, "beyond the free atoms' filled and partly filled shells": 5}, "rms_radius_Å": 2.0, "without_that_electron_it_is_a": "doublet"}}, "breaking": {"a_threshold_is": "The least energy that an electron has to bring, for two parts at rest in their lowest forms. An ion can appear later than that, since no barrier or rate of breaking is calculated, and attachment happens only at the molecule's resonances, which aren't calculated either. A negative threshold means that the step gives out energy. To break a bond into neutrals or an ion pair, an electron usually has to excite the molecule first, which can take several eV more than the energy given. Only the breaks that are listed were calculated, and another, such as one within a ligand or the loss of H2 or HX, may need less.", "breaks": [{"parts": [{"species": "Hf(NCO)2", "name": "bis(isocyanato)hafnium", "spins": {"Hf(NCO)2": "singlet", "Hf(NCO)2⁺": "doublet", "Hf(NCO)2⁻": "doublet"}, "in_ωB97M-V_eV": {"adiabatic ionisation energy": 7.2, "adiabatic electron affinity": 1.25}}, {"species": "NCO", "name": "the neutral radical of the isocyanato ligand", "spins": {"NCO": "doublet", "NCO⁺": "triplet", "NCO⁻": "singlet"}, "in_ωB97M-V_eV": {"adiabatic ionisation energy": 11.67, "adiabatic electron affinity": 3.48}}], "thresholds": [{"bond dissociation energy at 0 K": "Hf(NCO)3 → Hf(NCO)2 + NCO", "eV": {"ωB97M-V": 5.2, "PBE0-D3(BJ)": 5.39, "r²SCAN-D4": 5.48, "B2GP-PLYP-D3(BJ)": 5.45}, "agreement": "They agree on its sign, and span 0.28 eV (5% of ωB97M-V's).", "of_which_eV": {"zero-point": -0.09, "spin–orbit": -0.01}}, {"dissociative ionisation": "e⁻ + Hf(NCO)3 → Hf(NCO)2⁺ + NCO + 2 e⁻", "eV": {"ωB97M-V": 12.39, "PBE0-D3(BJ)": 12.33, "r²SCAN-D4": 12.35, "B2GP-PLYP-D3(BJ)": 12.51}, "agreement": "They agree on its sign, and span 0.18 eV (1% of ωB97M-V's).", "of_which_eV": {"zero-point": -0.07, "spin–orbit": 0.01}, "dissociation_energy_of_Hf(NCO)3⁺_into_these_in_ωB97M-V_eV": 5.22}, {"dissociative ionisation": "e⁻ + Hf(NCO)3 → Hf(NCO)2 + NCO⁺ + 2 e⁻", "eV": {"ωB97M-V": 16.86, "PBE0-D3(BJ)": 17.11, "r²SCAN-D4": 17.22, "B2GP-PLYP-D3(BJ)": 17.16}, "agreement": "They agree on its sign, and span 0.36 eV (2% of ωB97M-V's).", "of_which_eV": {"zero-point": -0.12, "spin–orbit": -0.01}, "dissociation_energy_of_Hf(NCO)3⁺_into_these_in_ωB97M-V_eV": 9.69}, {"dissociative attachment": "e⁻ + Hf(NCO)3 → Hf(NCO)2⁻ + NCO", "eV": {"ωB97M-V": 3.95, "PBE0-D3(BJ)": 4.14, "r²SCAN-D4": 4.26, "B2GP-PLYP-D3(BJ)": 4.16}, "agreement": "They agree on its sign, and span 0.31 eV (8% of ωB97M-V's).", "of_which_eV": {"zero-point": -0.11, "spin–orbit": -0.05}, "dissociation_energy_of_Hf(NCO)3⁻_into_these_in_ωB97M-V_eV": 5.39}, {"dissociative attachment": "e⁻ + Hf(NCO)3 → Hf(NCO)2 + NCO⁻", "eV": {"ωB97M-V": 1.71, "PBE0-D3(BJ)": 1.98, "r²SCAN-D4": 2.13, "B2GP-PLYP-D3(BJ)": 1.85}, "agreement": "They agree on its sign, and span 0.42 eV (25% of ωB97M-V's).", "of_which_eV": {"zero-point": -0.07, "spin–orbit": -0.01}, "dissociation_energy_of_Hf(NCO)3⁻_into_these_in_ωB97M-V_eV": 3.16}, {"ion pair": "e⁻ + Hf(NCO)3 → Hf(NCO)2⁺ + NCO⁻ + e⁻", "eV": {"ωB97M-V": 8.91, "PBE0-D3(BJ)": 8.91, "r²SCAN-D4": 9.0, "B2GP-PLYP-D3(BJ)": 8.92}, "agreement": "They agree on its sign, and span 0.09 eV (1% of ωB97M-V's).", "of_which_eV": {"zero-point": -0.05, "spin–orbit": 0.01}}]}], "notes": ["In ωB97M-V the lowest dissociative ionisation here is e⁻ + Hf(NCO)3 → Hf(NCO)2⁺ + NCO + 2 e⁻, at 12.39 eV. It's the lowest in the other methods too.", "In ωB97M-V the lowest dissociative attachment here is e⁻ + Hf(NCO)3 → Hf(NCO)2 + NCO⁻, at 1.71 eV. It's the lowest in the other methods too."]}, "structures": [{"species": "Hf(NCO)3", "spin": "doublet", "⟨S²⟩_in_ωB97M-V": 0.75, "in_ωB97X-D3(BJ)": {"parts": [{"part": "Hf", "count": 1, "Hirshfeld_charge_e": 0.84, "Hirshfeld_spin": 0.94}, {"part": "NCO", "count": 3, "distances_Å": {"Hf–N": 2.035}, "Hirshfeld_charge_e": -0.28, "Hirshfeld_spin": 0.02}], "angles_degrees": {"N–Hf–N": [120]}, "zero_point_energy_eV": 1.071, "atoms_Å": "Hf 0.000 0.000 0.000; O -0.331 4.376 0.369; C -0.244 3.220 0.270; N -0.153 2.022 0.169; O 2.911 -1.742 -2.809; C 2.140 -1.286 -2.066; N 1.342 -0.814 -1.296; O -2.573 -2.612 2.441; C -1.892 -1.922 1.796; N -1.187 -1.208 1.128"}}, {"species": "Hf(NCO)3⁺", "spin": "singlet", "spins_relaxed": ["singlet", "triplet"], "starts_relaxed": {"by the learned potential": 56, "by DFT": 3}, "in_ωB97X-D3(BJ)": {"parts": [{"part": "Hf", "count": 1, "Hirshfeld_charge_e": 1.31}, {"part": "NCO", "count": 3, "distances_Å": {"Hf–N": 1.96}, "Hirshfeld_charge_e": -0.1}], "angles_degrees": {"N–Hf–N": [112]}, "zero_point_energy_eV": 1.1, "atoms_Å": "Hf 0.000 0.000 0.000; O -0.280 2.819 3.254; C -0.261 2.117 2.347; N -0.248 1.375 1.375; O -1.023 -3.859 1.634; C -0.814 -2.843 1.144; N -0.598 -1.762 0.615; O 4.168 -0.217 -1.094; C 3.044 -0.137 -0.880; N 1.844 -0.049 -0.662"}}, {"species": "Hf(NCO)3⁻", "spin": "singlet", "spins_relaxed": ["singlet", "triplet"], "starts_relaxed": {"by the learned potential": 56, "by DFT": 5}, "in_ωB97X-D3(BJ)": {"parts": [{"part": "Hf", "count": 1, "Hirshfeld_charge_e": 0.33}, {"part": "NCO", "count": 3, "distances_Å": {"Hf–N": 2.089}, "Hirshfeld_charge_e": -0.44}], "angles_degrees": {"N–Hf–N": [120]}, "zero_point_energy_eV": 1.039, "atoms_Å": "Hf 0.000 0.000 0.000; O -0.326 4.436 0.366; C -0.240 3.263 0.267; N -0.153 2.077 0.168; O 2.957 -1.772 -2.834; C 2.174 -1.312 -2.080; N 1.382 -0.848 -1.317; O -2.625 -2.632 2.470; C -1.932 -1.936 1.815; N -1.231 -1.233 1.152"}}], "run_times": ["ωB97X-D3(BJ) relaxations of a neutral species, with its vibrations, and its single points in four functionals and with spin–orbit coupling, and its ions at that structure, its Hartree–Fock orbitals and its dipole in small fields, in PySCF, 2 runs (7 to 10 atoms): 1,261 to 2,743 s each on 8 vCPUs (AMD EPYC, Intel Xeon).", "search over the ions' shapes, conformers and spins, with the learned potential OrbMol-v2, 3 runs (3 to 10 atoms): 12 to 62 s each on 4 vCPUs (AMD EPYC).", "ωB97X-D3(BJ) relaxations of a cation, with its vibrations, and its single points in four functionals and with spin–orbit coupling, in PySCF, 2 runs (7 to 10 atoms): 817 to 946 s each on 8 vCPUs (AMD EPYC).", "ωB97X-D3(BJ) relaxations of an anion, with its vibrations, and its single points in four functionals and with spin–orbit coupling, in PySCF, 2 runs (7 to 10 atoms): 1,340 to 2,110 s each on 8 vCPUs (AMD EPYC).", "search over shapes, conformers and spins, with the learned potential OrbMol-v2 (7 atoms): 60 s on 4 vCPUs (AMD EPYC).", "ωB97X-D3(BJ) relaxations of a neutral species, with its vibrations, and its single points in four functionals and with spin–orbit coupling, and its ions at that structure, its Hartree–Fock orbitals and its dipole in small fields, in PySCF (3 atoms): 92 s on 4 vCPUs (AMD EPYC).", "ωB97X-D3(BJ) relaxations of a cation, with its vibrations, and its single points in four functionals and with spin–orbit coupling, in PySCF (3 atoms): 102 s on 4 vCPUs (AMD EPYC).", "ωB97X-D3(BJ) relaxations of an anion, with its vibrations, and its single points in four functionals and with spin–orbit coupling, in PySCF (3 atoms): 67 s on 4 vCPUs (AMD EPYC)."]}